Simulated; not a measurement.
{"formula": "Mg5Ag4Ga4", "space_group": "I4/m", "property": "orbital make-up of the electronic states", "method": {"name": "r²SCAN, with Löwdin's projections of the states", "program": "our DFT code", "known_error": "In our tests on 61 crystals, our DFT code and VASP agreed within 0.05 eV on a centre and 1 point on a share nine times in ten, but another choice of orbitals often changes a share by 10 to 60% of itself, and typically moves a centre by 0.1 eV, or by 0.3 for an early metal's d and 0.7 for a metal's p."}, "notes": ["Our DFT code projects the states on free atoms' orbitals, made orthogonal by Löwdin's method, and our own script averages over energy, so counts and shares are approximate.", "A shell's centre is the mean energy of the middle 80% of its filled states, over all its element's atoms, and its marks are the means around their 10% and 90% points. Its count includes its share of the bonds, so a formally empty shell has one too.", "Energies are from the Fermi level, and states are counted down to −12 eV, or −17 for Ga 4s and Ga 4p. A shell may have gaps between its marks, so its centre is a mean and needn't be a level. Weight in a distant band can pull a mark far out, and the centre too.", "Densities of states are of both spins, and are converged to about 5%, except beside narrow peaks and in dips. Those at the Fermi level are averaged over about 0.1 eV, so beside a steep edge they take in its tail."], "caution": "Some of these results are doubtful; see the notes after them.", "values": {"filled_shells": {"Ag 4d": {"electrons_per_atom": 9.8, "centre_eV": -5.7, "lower_mark_eV": -6.2, "upper_mark_eV": -4.9}, "Ga 4s": {"electrons_per_atom": 1.4, "centre_eV": -5.95, "lower_mark_eV": -10.0, "upper_mark_eV": -1.2}, "Ga 4p": {"electrons_per_atom": 2.5, "centre_eV": -3.72, "lower_mark_eV": -8.1, "upper_mark_eV": -0.6}}, "states_at_the_fermi_level_per_eV_per_atom": 0.33, "mean_states_per_eV_per_atom_in_ranges_from_the_fermi_level": {"−1.5 to 0 eV": 0.32, "−0.3 to 0 eV": 0.3, "0 to 0.3 eV": 0.31, "0 to 1.5 eV": 0.34}, "shares_at_the_fermi_level_percent": {"Ga 4p": 36, "Ga 4s": 11, "Ag 4d": 4, "the rest": 49}, "states_at_the_fermi_level_per_eV_per_atom_of_its_element": {"Ag 4d": 0.044, "Ga 4s": 0.11, "Ga 4p": 0.38}}, "structure": {"cell": {"a": 11.165, "c": 3.952}, "sites": [["Mg", "2a", 0, 0, 0], ["Mg", "8h", 0.2918, 0.368, 0], ["Ag", "8h", 0.0595, 0.2357, 0], ["Ga", "8h", 0.1031, 0.5817, 0]], "relaxed_in": "r²SCAN", "starting_structure": "a calculated one from the Alexandria database"}, "ground_state": {"method": "r²SCAN", "program": "our DFT code", "energy_above_hull_meV_per_atom": 112, "magnetic_order": "none"}, "notes_on_the_results": {"notes": ["Within 1.5 eV of the Fermi level the density of states, per eV and atom and averaged over about 0.1 eV, is highest (0.39) at +1.40 eV. Within 1.5 eV of the Fermi level it is lowest (0.27) at −0.95 eV.", "The rest of the states lies in shells that aren't named, such as most elements' outer s, or in no orbital, as between the atoms. At the Fermi level it is so large that the named shells are a poor description. Most metals' empty p shells aren't projected on, so their neighbours' counts and shares take in part of that weight."]}, "run_times": {"this_property": ["Our DFT code, r²SCAN single point with density of states (13 atoms, 10×10×10 k-mesh, 18×18×18 k-mesh for the density of states): 2.7 min on 16 vCPUs (Intel Xeon)."]}}